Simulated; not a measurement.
{"material": "amorphous Hf₂Si₂O₅N₂", "defect": "Al in place of Si", "method": "These results are calculated by density functional theory, in the hybrid HSE06 unless a key names another functional. The film is modelled by 6 periodic cells, with no surface, which were chosen from 12 for a low energy, a wide gap and few dangling bonds. First the learned potential PET-MAD-S 1.6 quenched them from the melt at about 70 K/ps, with springs to keep hot anions from pairing. r²SCAN then aged each by keeping whichever of over 100 local disturbances lowered it, and r²SCAN+rVV10 relaxed it to zero stress. Plain r²SCAN then relaxed its atoms once more. Each site is a random Si atom of a cell. The film only relaxes about the defect, and isn't melted or annealed with it, so an impurity that was there during growth may be bonded otherwise. Our plane-wave PAW DFT code relaxed each charge at fixed volume and spin, first in r²SCAN (500 eV) from distorted starts and from the neighbouring charges' structures, and then in HSE06 (450 eV) from the best of those, at Γ. Spin–orbit coupling and zero-point motion are left out. Charged cells have Kumagai and Oba's correction, and vertical levels that of Gake et al., both in our own code, with the film's dielectric constants from perturbation theory in r²SCAN, at Γ in one to three of its cells.", "known_error": "In our tests, mostly on vacancies, H and main-group guests in oxides and nitrides, a site's thermodynamic level in HSE06 moved by 0.05 eV in VASP at the same structures (root mean square), by 0.2 in a cell four times as large, and by 0.2 with 60% more starts, which moved a mean of six sites by 0.1. Most hardly moved, and a few by 1 eV or more. Those starts moved HSE06's vertical levels by 0.4 eV, and formation energies in both HSE06 and r²SCAN by 0.2, apart from two sites in Si₃N₄. Where we compared them, HSE06's gaps of such cells lay from about 1.5 eV under measured ones (SiO₂ and AlN) to about 1 over (Nb₂O₅), so whether a level near an edge is in a real film's gap isn't settled.", "check_against_measurements": "We found no measured level of an identified defect in an amorphous nitride. In HSE06, eleven vertical levels in amorphous oxides were 0.9 eV from measured absorption, photoemission and detrapping energies (root mean square), which misses our bar of 0.6, though an absorption also has the attraction that these leave out. The error in a change was 1.2 eV, against 2.1 for predicting none. HSE06's thermodynamic levels in two silicate glasses failed against redox potentials in melts: under 80% of pairs were in order, and changes were worse than predicting none. A melt compensates each charge and these cells don't, and the errors follow the defect's charge, by about 1 eV for each unit.", "definitions": "A level is the Fermi level at which two relaxed charges are equal in energy, whatever barrier lies between them. A vertical level keeps the atoms of its first charge, and has no attraction between electron and hole. Each method's edges are its own highest filled and lowest empty levels of the same cell with nothing added. They can be tail states, and they and the film's own traps can lie on the miscoordinated atoms that a fast quench leaves. U is the level at which a charge gains an electron less that at which it loses one. It is given only at sites where every carrier is on or beside the defect, and the spin on the Al changes in both steps with no bond between anions made or broken, so its mean needn't be the difference of the mean levels. A carrier counts as spread if under about half of it lies in a sphere of 15 atoms' volume. So small a cell can't hold a shallow, hydrogen-like state. A state with no unpaired electron is spin-restricted. Each method has its own state of each charge, which is the lowest that it found, except that one with a spread carrier has to be 0.7 eV lower to count, and one with a carrier trapped elsewhere 0.5 eV. Charges that weren't tried can be lower, as the film itself can trap further carriers. A bond is any contact within 0.45 Å of the covalent radii's sum that no third atom bridges at over 80°. Formation energies have the Fermi level at the method's own valence edge, and exchange atoms with fcc Al and Si. They leave out what the glass itself gained, where undoing the defect shows a gain. If the Al held all the change, its formal valence would be the charge plus 4. An atom's spin or share is that in its Voronoi cell.", "charges_tried": ["0", "−1"], "site": "6 of 6", "place_angstrom": [1.08, 6.67, 1.13], "bonds_of_the_Si_that_was_there_in_r2scan": "O at 1.59, O at 1.63, O at 1.66, N at 1.72 Å", "the_host_cells_atoms_by_number_of_bonds_in_r2scan": {"Hf": {"5": 5, "6": 11, "7": 4}, "N": {"3": 12, "4": 8}, "O": {"2": 18, "3": 31, "4": 1}, "Si": {"4": 18, "5": 2}}, "structure_before_relaxing_made_from_the_r2scan_host": {"lattice_angstrom": [[11.024, -0.077, -0.093], [-0.079, 11.324, 0.432], [-0.09, 0.417, 10.899]], "positions_angstrom": {"Hf1": [6.09, 1.53, 8.98], "Hf2": [8.43, 10.49, 3.09], "Hf3": [1.58, 3.59, 2.9], "Hf4": [5.06, 10.51, 1.46], "Hf5": [4.3, 9.34, 9.01], "Hf6": [10.62, 0.95, 1.78], "Hf7": [9.83, 2.17, 5.11], "Hf8": [8.04, 10.81, 10.85], "Hf9": [10.64, 4.67, 10.72], "Hf10": [9.04, 4.27, 2.69], "Hf11": [8.97, 3.08, 8.25], "Hf12": [4.2, 6.08, 1.06], "Hf13": [1.22, 7.35, 8.74], "Hf14": [5.39, 2.86, 1.69], "Hf15": [4.66, 0.62, 5.71], "Hf16": [7.58, 7.58, 1.77], "Hf17": [5.88, 6.02, 4.32], "Hf18": [6.83, 9.03, 6.54], "Hf19": [0.62, 0.16, 7.28], "Hf20": [3.32, 4.26, 9.53], "N21": [4.47, 4.18, 0.36], "N22": [9.35, 8.42, 0.52], "N23": [6.38, 4.64, 5.89], "N24": [2.34, 3.89, 4.8], "N25": [6.11, 8.58, 8.34], "N26": [2.77, 8.55, 7.94], "N27": [10.35, 4.59, 8.78], "N28": [3.22, 1.87, 6.71], "N29": [10.28, 10.21, 2.36], "N30": [0.1, 7.03, 10.56], "N31": [4.55, 11.36, 8.29], "N32": [3.53, 11.46, 4.35], "N33": [8.59, 0.63, 0.89], "N34": [2.95, 11.33, 1.57], "N35": [6.99, 7.4, 5.27], "N36": [7.08, 9.57, 1.71], "N37": [0.62, 6.29, 7.1], "N38": [1.99, 0.59, 9.16], "N39": [8.11, 6.02, 3.23], "N40": [8.09, 1.12, 8.86], "O41": [8.86, 3.36, 10.31], "O42": [8.59, 8.53, 3.56], "O43": [5.82, 3.94, 3.45], "O44": [9.76, 11.42, 6.86], "O45": [5.31, 10.02, 5.45], "O46": [4.89, 7.45, 10.23], "O47": [0.99, 9.53, 0.45], "O48": [0.25, 1.16, 10.98], "O49": [2.34, 5.95, 9.48], "O50": [0.98, 5.07, 1.56], "O51": [7.14, -0.26, 6.49], "O52": [7.63, 3.17, 1.69], "O53": [4.08, 6.22, 5.09], "O54": [8.42, 1.95, 6.56], "O55": [4.57, 9.25, 2.95], "O56": [1.57, 3.82, 7.44], "O57": [10.68, 3.61, 3.78], "O58": [8.69, 10.21, 8.87], "O59": [9.91, 6.76, 5.06], "O60": [10.83, 1.75, 8.39], "O61": [9.41, 0.84, 3.57], "O62": [9.27, 7.57, 8.9], "O63": [6.63, 5.94, 8.47], "O64": [1.45, 6.4, 4.51], "O65": [0.75, 8.58, 5.9], "O66": [3.11, 8.83, 5.13], "O67": [4.48, 4.62, 7.97], "O68": [5.93, 1.95, 5.16], "O69": [1.47, 3.31, 10.19], "O70": [11.08, 9.4, 8.26], "O71": [7.42, 7.37, 10.6], "O72": [0.76, 1.85, 5.85], "O73": [6.83, 3.38, 8.17], "O74": [10.47, 2.99, 1.45], "O75": [3.44, 2.48, 2.37], "O76": [6.36, 2.54, 10.73], "O77": [8.83, 8.86, 6.69], "O78": [1.34, 1.47, 2.88], "O79": [6.04, 11.15, 10.55], "O80": [9.16, 5.91, 11.56], "O81": [8.17, 3.26, 4.29], "O82": [3.55, 10.05, 10.79], "O83": [10.08, 3.82, 6.45], "O84": [5.72, 6.71, 2.21], "O85": [4.07, 2.23, 9.29], "O86": [0.35, 7.68, 2.18], "O87": [5.6, 0.86, 1.91], "O88": [3.16, 5.25, 2.84], "O89": [2.58, 7.16, 0.89], "O90": [2.0, 10.73, 6.64], "Si91": [8.4, 0.37, 7.3], "Si92": [9.38, 7.33, 10.55], "Si93": [3.4, 1.16, 8.24], "Si94": [4.08, 9.84, 4.34], "Si95": [0.16, 4.71, 7.44], "Si96": [0.42, 7.02, 5.6], "Si97": [2.19, 9.13, 6.43], "Si98": [6.04, 4.7, 7.55], "Si99": [2.03, 2.91, 6.14], "Si100": [2.28, 10.51, 0.27], "Si101": [2.82, 5.51, 4.44], "Si102": [0.88, 1.87, 9.71], "Si103": [9.5, 8.98, 8.13], "Si104": [6.31, 7.25, 9.37], "Si105": [10.78, 8.97, 1.37], "Si106": [2.92, 0.9, 2.57], "Si107": [7.98, 2.14, 0.44], "Si108": [8.48, 7.16, 4.46], "Si109": [6.6, 3.36, 4.82], "Al110": [1.08, 6.67, 1.13]}}, "gap_in_hse06_ev": 4.27, "gap_in_r2scan_ev": 3.34, "levels": [{"charges": "0/−1", "above_valence_edge_in_hse06_ev": 0.61, "below_conduction_edge_in_hse06_ev": 3.66, "above_valence_edge_in_r2scan_ev": 0.11, "notes_on_hse06": ["Here the spin changes on the atoms beside the Al, and hardly on the Al itself."]}], "vertical_levels": [{"from_charge": "0", "to_charge": "−1", "above_valence_edge_in_hse06_ev": 2.15, "below_conduction_edge_in_hse06_ev": 2.12}], "states_in_hse06": [{"charge": "0", "unpaired_electrons": 1, "carriers": "on or beside the defect", "lowest_of_the_charges_tried_at_fermi_levels": "below 0.61 eV", "formation_energy_in_r2scan_ev": 1.96, "bonds_of_the_added_Al": "O at 1.70, O at 1.73, O at 1.78, N at 1.91 Å", "atoms_with_most_spin": [{"atom": "N30", "spin": 0.75, "from_the_added_atom_angstrom": 1.9, "bonds": "Si at 1.81, Al at 1.91, Hf at 2.17, Hf at 2.77 Å"}], "other_minima": [{"uncorrected_energy_over_this_in_hse06_ev": -0.33, "unpaired_electrons": 1, "carriers": "some trapped elsewhere in the film"}, {"uncorrected_energy_over_this_in_hse06_ev": -0.21, "unpaired_electrons": 1, "carriers": "some trapped elsewhere in the film"}], "unpaired_electrons_tried_in_either_method": [1], "starts": {"HSE06": 4, "r²SCAN": 8}, "largest_force_ev_per_angstrom": 0.037, "relaxed_positions_of_atoms_that_moved_over_0.15_angstrom": {"Hf9": [10.61, 4.51, 10.76], "N30": [0.12, 7.28, 10.52], "O50": [0.99, 4.91, 1.44], "O74": [10.29, 2.92, 1.49], "O80": [9.28, 5.91, 11.46], "O89": [2.73, 7.23, 0.92], "Al110": [1.16, 6.67, 1.26]}}, {"charge": "−1", "unpaired_electrons": 0, "lowest_of_the_charges_tried_at_fermi_levels": "above 0.61 eV", "formation_energy_in_r2scan_ev": 2.07, "correction_included_in_hse06_ev": 0.15, "bonds_of_the_added_Al": "O at 1.70, O at 1.73, O at 1.79, N at 1.86 Å", "unpaired_electrons_tried_in_either_method": [0], "starts": {"HSE06": 1, "r²SCAN": 7}, "largest_force_ev_per_angstrom": 0.03, "relaxed_positions_of_atoms_that_moved_over_0.15_angstrom": {"O50": [1.04, 4.9, 1.5], "O74": [10.3, 2.98, 1.42]}}]}